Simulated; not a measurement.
{"formula": "ScCoSn", "space_group": "P4/nmm", "property": "magnetocrystalline anisotropy and orbital moments", "method": {"name": "r²SCAN with spin–orbit coupling, in the projected form, by second variation, summed by tetrahedra", "program": "dft", "known_error": "On 20 ferromagnetic metals in our tests, given their measured structures and orders, it had the measured easy direction for 16 and the anisotropy constant within a factor of two for 10, but another order can reverse its sign. r²SCAN has no unique form for spins that can tilt. On 60 random magnets with small cells, in the DFT code but with smearing, older PAW data and coarser k-meshes, the spin–orbit part in its multicollinear form, which we trust less, differed from the projected form's by a median of 21%, and had the other sign for 6. In the projected form, second variation came within 10% of self-consistent runs for 56 of the 58 of those that had both."}, "notes": ["In the calculated order, spins are opposed in half of the Co–Co pairs at 3.01 Å and in all at 4.26 Å. The real crystal's pattern can be another.", "The anisotropy is for 0 K, and includes the dipolar energy. We haven't tested the orbital moments against measurements.", "The remaining notes are on the crystal's structure and ground state.", "r²SCAN puts the magnetic metals Cr, Fe and Co too low in energy beside many of their compounds, so one that has been made can seem unstable, most of all where that element is among its competing phases.", "r²SCAN can give a metal moments that are too large, or that the real one lacks, and can choose the wrong order."], "caution": "Some of these results are doubtful; see the notes after them.", "structure": {"origin_choice": 2, "cell": {"a": 4.263, "c": 6.36}, "sites": [["Sc", "2c", 0.25, 0.25, 0.2721], ["Co", "2a", 0.75, 0.25, 0], ["Sn", "2c", 0.25, 0.25, 0.7575]], "relaxed_in": "r²SCAN", "starting_structure": "a calculated one from the Alexandria database"}, "values": {"anisotropy_constant_MJ_per_m3": 0.054, "anisotropy_energy_meV_per_magnetic_atom": 0.019, "easy_axis": "c", "hard_axis": "[110]", "direction_is_clear_of_the_k_point_error": true, "orbital_moments_μB": {"spins along c": {"Co": 0.062}, "spins along [1 −1 0]": {"Co": 0.068}}}, "ground_state": {"method": "r²SCAN", "program": "dft", "energy_above_hull_meV_per_atom": 15, "magnetic_order": "antiferromagnetic"}, "notes_on_the_results": {"notes": ["Spin–orbit coupling is added to the collinear state by second variation. In r²SCAN the spin moments within atomic spheres are Co ±1.45 μB.", "The easiest direction is c. Spins along [1 −1 0] cost 0.0195 meV per magnetic atom more, and along [110], the hardest, 0.0475. The barrier between the first two is K = 0.054 MJ/m³, to within about 0.014 from the k-points and how they are summed. The order has less symmetry than the crystal, and these directions are for one of its domains.", "In meV per magnetic atom, the energy along [1 −1 0] less that along c is made of +0.0200 from spin–orbit coupling in second variation with smearing, +0.0070 from removing the smearing and −0.0075 from the dipolar fields between the atoms (without a sample's shape). Half the change in each element's spin–orbit energy is Sc −0.0017, Co −0.0428, Sn +0.0605. That splits what two elements cause together equally between them, and would add up to the first part if second order were exact.", "Orbital moments are means over a site's atoms, projected on orthogonalised (Löwdin) atomic orbitals, in second variation, and positive where parallel to the atom's spin.", "The elements' parts nearly cancel, so second variation may be far off a self-consistent result.", "The dipolar part is summed over the spin density of the run without spin–orbit coupling. It leaves out each atom's field on itself, taking an atom to be all the points that lie nearest to it. With touching spheres as the atoms, it would be −0.0076 meV per magnetic atom, in place of −0.0075.", "In its projected form, r²SCAN sees the spin density only along the direction that is being tested, so a tilt of the spins away from that direction has no exchange field.", "The finest k-mesh has 1,944 points. The directions' energies are summed on it by tetrahedra, which have no smearing but converge more slowly with the k-mesh. The density, the spin and orbital moments and the elements' shares have a Gaussian smearing of 0.1 eV. The PAW data and the cutoff, of 561 eV, are the defaults of the DFT code.", "The remaining notes are on the crystal's structure and ground state.", "In its magnetic order, a distortion strains the crystal by up to 0.9%, which is averaged out in the structure that is given."]}, "run_times": {"this_property": ["r²SCAN single point (12 atoms, 243 k-points, spin-polarised): 54 s on 8 vCPUs (Intel Xeon).", "NumPy and SciPy, dipolar sum over the spin density: 9 s on 8 vCPUs (Intel Xeon).", "r²SCAN single point with force-theorem magnetic anisotropy, continued from the converged state (12 atoms, 243 k-points, 1,944-point k-mesh for the non-self-consistent bands, spin-polarised): 7.4 min on 8 vCPUs (Intel Xeon).", "Together these used 67 vCPU-minutes."]}}